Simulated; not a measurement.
{"material": "amorphous Ag₁₄Te₈₆", "family": "selector and phase-change alloys", "design": {"base": "Te", "second": "Ag", "second_percent": 14, "third": null, "third_percent": 0, "fourth": null, "fourth_percent": 0}, "nominal_atomic_percent": {"Ag": 14.0, "Te": 86.0}, "method": "One cell of this glass, which learned potentials quenched from the melt and DFT then relaxed. One cell's values scatter about the glass's. The melts were cooled under a load, which was chosen to bring six trial glasses near their measured densities. So fast a quench leaves more disorder than a real glass has, and the composition may really crystallise or unmix. VASP then calculated the cells in r²SCAN+rVV10 at one k-point, without spin. A cell counts as relaxed if no force is over 0.15 eV/Å. A learned potential proposes how the ions follow a strain or a field, and directions in which it slides are pinned. That can leave one cell's modulus a fifth too high. The moduli are Voigt's averages, an upper bound. Neighbours are counted within 0.4 Å of the sum of their covalent radii but not across four-membered rings, and their means are over the atoms. The mean bond length averages each kind of bond's median. The formation energy is from the elements' crystals and molecules, whose runs had their own cutoff and k-meshes, with no correction. The electrons' responses are plain r²SCAN's. The spectrum is of independent electrons on a finer mesh, with the empty bands raised by HSE06's shift. Tauc's line is fitted where α is 100,000 to 400,000 per cm. The index is at 1550 nm, from that spectrum alone. The index leaves out the defects' absorption, below the Tauc gap or under 0.25 eV in r²SCAN. A nearly gapless cell's index can be a fifth from the others'.", "check_against_measurements": {"summary": "Against measurements on chalcogenide films and glasses, this method's mean error, and its root-mean-square error in a change, were: density 3% low and 4% (32 cases, and 1 with no value); Young's modulus 14% low and 20% (32 cases); index 7% high and 11% (18 cases); dielectric constant κ 4% high and 24% (8 cases, and 2 with no value); Tauc gap 22% low and 29% (27 cases). Over amorphous materials of all sorts, they were 1% high and 2% for 50 bond lengths, and 1% high and 13% for 53 coordination numbers. Between like materials the Tauc gap did no better than predicting no change. There were too few cases to judge dielectric constant κ. No formation energy or thermal conductivity was compared.", "properties": {"density": {"bar": "met", "least_change_taken_as_resolved": "10%"}, "Young's modulus": {"bar": "missed, with an error in a change of 20%, against a bar of 13% and 44% for predicting no change", "least_change_taken_as_resolved": "22%"}, "refractive index": {"bar": "missed, with an error in a change of 11%, against a bar of 3.5% and 22% for predicting no change", "least_change_taken_as_resolved": "13%"}, "mean bond length": {"bar": "missed, with an error in a change of 2.7% among films, against a bar of 2% and 22% for predicting no change", "least_change_taken_as_resolved": "4%"}, "mean coordination number": {"bar": "missed, with an error in a change of 13% (15% among films), against a bar of 10% and 69% for predicting no change", "least_change_taken_as_resolved": "17%"}}, "failed": {"Tauc gap, between like materials": "an error in a change of 29%, against a bar of 9% and 24% for predicting no change"}}, "atoms_in_the_cell": {"Ag": 14, "Te": 86}, "density_g_per_cm3": 6.268, "youngs_modulus_gpa": 21.2, "mean_coordination": 3.16, "mean_bond_length_angstrom": 2.878, "formation_energy_ev_per_atom": 0.087, "refractive_index": 5.204, "bulk_modulus_gpa": 22.967, "shear_modulus_gpa": 7.874, "hse06_gap_between_levels_at_gamma_ev": 0.257, "failures": ["It gave no response to a field. Its gap in r²SCAN is under 0.25 eV, which is too narrow for a finite field."], "structure_from_the_learned_potential": {"cubic_cell_side_angstrom": 14.681, "positions_angstrom": {"Ag": [[8.753, 1.716, 3.404], [6.486, 11.297, 10.832], [10.961, 8.698, 12.119], [0.71, 14.452, 8.8], [10.181, 12.702, 9.295], [0.16, 11.266, 5.142], [6.967, 1.239, 14.151], [6.525, 5.382, 4.034], [9.999, 9.229, 1.146], [1.82, 11.942, 12.093], [13.042, 1.932, 1.876], [12.158, 11.24, 11.04], [0.355, 6.822, 13.931], [1.785, 4.879, 6.21]], "Te": [[5.27, 3.918, 7.608], [6.997, 1.487, 9.838], [4.462, 5.947, 5.738], [11.028, 11.034, 7.299], [11.146, 7.624, 9.55], [7.992, 3.548, 5.6], [4.133, 13.816, 8.486], [0.125, 0.97, 5.983], [0.893, 8.685, 5.959], [1.726, 5.159, 12.1], [7.102, 12.524, 2.855], [12.822, 3.835, 10.012], [3.297, 8.703, 4.498], [11.42, 1.668, 4.338], [9.466, 12.401, 13.691], [9.373, 2.983, 10.04], [9.201, 10.835, 11.276], [4.749, 10.191, 6.405], [10.808, 0.266, 10.716], [3.729, 14.506, 11.278], [1.976, 2.038, 9.455], [5.598, 2.759, 12.044], [11.107, 10.445, 3.34], [9.593, 7.15, 14.01], [0.595, 11.856, 7.945], [7.484, 10.706, 0.593], [8.291, 9.259, 8.402], [4.703, 1.671, 3.206], [11.408, 3.981, 13.214], [4.844, 9.032, 10.949], [8.359, 8.048, 5.619], [10.429, 2.006, 7.028], [14.163, 7.669, 3.588], [6.453, 12.297, 8.26], [3.957, 5.05, 9.893], [8.422, 7.015, 2.804], [10.889, 1.709, 0.183], [0.688, 1.827, 3.364], [4.319, 12.872, 5.295], [8.129, 14.461, 12.095], [2.015, 7.444, 1.506], [2.867, 11.417, 1.695], [12.838, 12.988, 6.253], [13.544, 13.44, 1.99], [12.372, 10.48, 13.744], [9.149, 14.163, 1.604], [8.194, 3.122, 1.07], [13.906, 10.64, 2.544], [12.691, 1.173, 8.649], [10.591, 5.12, 2.794], [8.424, 11.026, 4.793], [9.185, 5.708, 7.019], [12.363, 6.683, 1.321], [14.038, 5.204, 7.891], [1.955, 13.046, 3.932], [7.449, 4.755, 12.689], [0.32, 2.31, 12.675], [13.121, 9.715, 8.82], [5.309, 7.295, 0.171], [12.961, 6.521, 11.452], [2.505, 1.212, 14.444], [11.793, 8.008, 5.117], [13.51, 14.595, 13.252], [11.117, 13.516, 3.923], [5.011, 14.622, 0.987], [13.745, 4.348, 0.065], [0.059, 4.574, 4.049], [8.494, 14.284, 7.436], [0.23, 9.511, 13.32], [12.164, 5.142, 5.789], [2.859, 2.34, 6.816], [2.45, 6.841, 8.313], [7.996, 5.532, 10.055], [6.762, 0.72, 5.092], [3.549, 4.152, 13.959], [0.863, 8.431, 10.548], [5.916, 8.908, 2.37], [14.251, 13.116, 10.997], [5.355, 12.768, 12.915], [3.749, 10.546, 13.563], [7.279, 8.397, 13.129], [5.761, 8.01, 8.441], [2.05, 4.714, 1.849], [5.609, 4.005, 1.845], [1.125, 13.171, 0.067], [2.579, 10.558, 9.68]]}}, "structure_relaxed_by_dft": {"cubic_cell_side_angstrom": 14.899, "positions_angstrom": {"Ag": [[8.924, 1.71, 3.49], [6.613, 11.41, 10.934], [10.923, 8.934, 12.231], [0.577, 14.623, 8.875], [10.346, 12.85, 9.408], [0.125, 11.35, 5.194], [7.139, 1.277, 14.375], [6.771, 5.361, 4.134], [10.173, 9.631, 0.996], [1.705, 12.147, 12.328], [13.327, 2.022, 2.001], [12.385, 11.49, 11.185], [0.202, 6.899, 14.178], [1.861, 5.053, 6.406]], "Te": [[5.265, 3.899, 7.739], [7.183, 1.598, 9.983], [4.612, 5.786, 5.781], [11.284, 11.139, 7.475], [11.437, 7.774, 9.761], [8.025, 3.364, 5.807], [4.014, 13.831, 8.762], [0.194, 0.899, 6.112], [1.006, 8.741, 5.881], [1.861, 5.411, 12.332], [7.173, 12.723, 2.813], [13.127, 3.915, 10.238], [3.402, 8.804, 4.351], [11.616, 1.495, 4.352], [9.585, 12.661, 13.865], [9.617, 3.061, 10.136], [9.327, 11.116, 11.396], [4.758, 10.252, 6.345], [11.094, 0.261, 10.625], [3.85, 14.83, 11.417], [1.93, 1.974, 9.609], [5.768, 2.944, 12.158], [11.197, 10.519, 3.37], [9.738, 7.418, 14.262], [0.565, 12.053, 7.916], [7.527, 10.93, 0.496], [8.261, 9.494, 8.483], [4.823, 1.669, 3.202], [11.647, 4.001, 13.448], [4.856, 9.3, 11.02], [8.562, 8.149, 5.883], [10.659, 2.084, 6.955], [14.368, 7.671, 3.606], [6.475, 12.554, 8.394], [3.956, 5.156, 10.197], [8.597, 7.045, 2.975], [11.204, 1.787, 0.274], [0.765, 1.868, 3.468], [4.366, 12.951, 5.329], [8.299, 14.736, 12.299], [1.912, 7.442, 1.578], [2.824, 11.673, 1.511], [12.966, 13.081, 6.233], [13.607, 13.532, 1.984], [12.573, 10.567, 13.86], [9.202, 14.351, 1.615], [8.273, 3.165, 1.167], [14.029, 10.802, 2.591], [12.924, 1.241, 8.608], [10.682, 5.125, 2.961], [8.55, 11.279, 4.763], [9.291, 5.779, 7.16], [12.449, 6.667, 1.376], [14.159, 5.312, 8.036], [2.019, 13.176, 3.965], [7.639, 4.863, 12.939], [0.397, 2.371, 12.956], [13.388, 9.88, 9.054], [5.407, 7.507, 0.19], [13.11, 6.495, 11.653], [2.6, 1.315, 14.611], [12.156, 7.938, 5.404], [13.662, 0.121, 13.382], [11.206, 13.445, 3.84], [5.115, 14.894, 0.975], [13.963, 4.446, 0.112], [0.169, 4.564, 4.243], [8.459, 14.459, 7.669], [0.22, 9.56, 13.478], [12.069, 5.203, 6.103], [2.801, 2.364, 6.99], [2.555, 6.986, 8.51], [8.402, 5.662, 10.377], [6.897, 0.664, 5.177], [3.565, 4.233, 14.23], [0.913, 8.572, 10.698], [6.119, 9.067, 2.409], [14.48, 13.413, 11.223], [5.571, 13.077, 12.956], [3.75, 10.936, 13.634], [7.359, 8.556, 13.339], [5.767, 8.143, 8.563], [1.949, 4.692, 1.923], [5.743, 4.033, 1.914], [1.117, 13.448, 0.029], [2.538, 10.817, 9.848]]}}, "run_times": ["melt and quench on the learned potential PET-MAD-S 1.6 (with VASP's single points, to correct its pressure), 6 runs (100 atoms): 5,332 to 8,372 s each on 4 vCPUs (AMD EPYC).", "r²SCAN+rVV10 relaxation in VASP, 6 runs (100 atoms): 1,496 to 5,544 s each on 16 vCPUs (AMD EPYC, Intel Xeon).", "a step, with no result, 4 runs: 108 to 197 s each on 16 vCPUs (AMD EPYC).", "r²SCAN+rVV10 elastic constants in VASP, 5 runs (100 atoms): 1,435 to 2,480 s each on 16 vCPUs (AMD EPYC).", "HSE06 levels in VASP, 4 runs (100 atoms): 291 to 628 s each on 16 vCPUs (AMD EPYC, Intel Xeon).", "r²SCAN optical spectrum in VASP, 4 runs (100 atoms): 926 to 1,501 s each on 16 vCPUs (AMD EPYC).", "r²SCAN+rVV10 elastic constants in VASP, with no result: 270 s on 16 vCPUs (AMD EPYC)."]}